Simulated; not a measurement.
{"material": "amorphous Si₇₈La₂₂ oxynitride with 16% N", "nominal_atomic_percent": {"La": 8.0, "N": 10.18, "O": 53.45, "Si": 28.36}, "how_its_cells_were_made": "The learned potential PET-MAD-S 1.6 cooled 6 melts of about 99 atoms (starting temperature 3700 to 4300 K) at 81 to 94 K/ps, with its pressure corrected to DFT's, to 45% of their starting temperature, and then to 300 K in a few ps. VASP, in r²SCAN+rVV10 without spin, then relaxed each glass's atoms and volume at 0 K. Springs kept the hot anions from pairing. So fast a quench leaves more disorder than a real glass has, and the composition may really crystallise or unmix.", "cell": "Number 3 of 6. One cell's values scatter about the glass's.", "atoms_in_the_cell": {"La": 8, "N": 10, "O": 53, "Si": 28}, "structure": {"method": "A learned potential's quench, last relaxed in r²SCAN+rVV10 by our DFT code.", "cubic_cell_side_angstrom": 11.28, "positions_angstrom": {"La": [[6.41, 6.62, 6.98], [4.77, 0.38, 2.13], [9.04, 9.6, 7.63], [1.54, 1.38, 3.67], [3.6, 10.8, 8.82], [6.77, 4.42, 11.22], [3.06, 2.89, 11.05], [6.46, 1.75, 7.19]], "N": [[7.4, 8.78, 10.73], [8.1, 2.77, 9.66], [7.02, 0.44, 11.03], [11.22, 9.27, 6.45], [10.23, 4.79, 5.64], [8.66, 10.22, 1.42], [0.09, 10.2, 0.83], [9.69, 0.98, 11.11], [9.84, 4.86, 8.44], [2.23, 7.5, 5.59]], "O": [[4.13, 0.6, 11.08], [6.04, 10.88, 4.27], [1.13, 10.74, 4.55], [5.37, 1.6, 9.13], [2.14, 10.22, 10.47], [2.46, 3.24, 2.29], [5.41, 2.49, 0.48], [10.45, 0.88, 2.43], [10.41, 8.39, 2.41], [4.93, 0.08, 6.65], [8.28, 9.34, 3.94], [2.43, 4.68, 5.85], [7.99, 10.96, 6.03], [3.76, 0.72, 4.29], [9.26, 5.51, 3.24], [7.02, 8.53, 8.11], [10.07, 2.26, 4.62], [4.48, 5.81, 5.51], [0.79, 3.43, 7.98], [7.91, 3.75, 4.65], [2.79, 5.78, 3.39], [9.93, 8.01, 11.13], [4.09, 9.41, 4.92], [4.42, 8.15, 7.23], [1.08, 1.28, 0.1], [1.96, 5.24, 0.87], [8.35, 0.23, 8.7], [8.79, 2.86, 6.97], [2.45, 9.91, 6.79], [8.1, 0.77, 3.6], [11.11, 7.03, 4.6], [8.78, 6.9, 6.81], [8.14, 6.11, 10.81], [0.45, 4.77, 3.21], [11.2, 1.16, 8.95], [6.87, 4.71, 2.24], [0.12, 6.69, 7.16], [1.08, 0.84, 6.73], [4.46, 4.72, 10.47], [2.5, 1.78, 8.9], [7.14, 4.63, 7.99], [2.42, 0.05, 1.82], [3.0, 6.84, 10.2], [11.16, 3.32, 10.43], [3.96, 5.4, 8.02], [0.84, 5.57, 9.82], [1.05, 7.6, 0.54], [5.13, 9.59, 9.8], [5.58, 6.91, 9.49], [8.05, 7.65, 1.76], [5.97, 9.96, 1.52], [8.86, 3.01, 2.37], [4.75, 3.26, 6.55]], "Si": [[5.57, 1.25, 10.68], [1.67, 6.36, 10.99], [2.89, 6.04, 4.98], [7.65, 10.75, 4.49], [7.17, 10.15, 0.49], [9.27, 3.41, 5.53], [0.51, 7.73, 5.94], [8.31, 1.12, 10.05], [6.22, 8.5, 9.53], [1.92, 4.76, 2.46], [4.22, 6.0, 9.53], [3.37, 8.65, 6.18], [11.06, 8.53, 0.9], [3.92, 4.58, 6.6], [1.05, 10.51, 6.12], [8.38, 7.55, 0.13], [8.84, 8.86, 2.49], [0.02, 4.34, 9.14], [10.0, 5.87, 7.03], [9.33, 1.74, 3.24], [1.58, 10.96, 0.46], [4.63, 10.93, 5.15], [8.47, 3.81, 8.4], [8.13, 4.34, 3.09], [10.01, 11.18, 1.11], [1.13, 1.82, 8.06], [10.62, 5.57, 4.14], [11.06, 1.7, 10.47]]}}, "density": {"method": "The volume that VASP's r²SCAN+rVV10 gave after the learned potential's quench.", "known_error": "It was 4% from the measured density (root mean square) in 45 oxide glasses and dense films.", "g_per_cm3": 3.34}, "thermal_conductivity": {"method": "Calculated by the harmonic theory of Allen and Feldman, in r²SCAN+rVV10 without spin, by our plane-wave PAW DFT code. That relaxed the cell's atoms again at its volume, to 0.003 eV/Å, and found its force constants by perturbation theory, at 500 eV and Γ. They were interpolated to 4×4×4 wavevectors, with the long-ranged forces of the Born charges. A mode's diffusivity sums its couplings to the others by the heat flux, and we gave that sum's delta function a Gaussian's standard deviation of 1.4 meV, which is four spacings of the lower half of the modes. The modes have Bose–Einstein statistics, and the structure is frozen at every temperature. Anharmonicity, the long free paths of sound waves, any electrons' heat and a film's interfaces are left out.", "known_error": "It usually reads low, and it failed its check on films. For about 55 bulk oxide glasses at room temperature, it gave a median 0.8 of the measured value, and 0.65 to 1.1 for eight in ten. About a quarter of those were measured as diffusivities, which we multiplied by our own heat capacities. For 19 oxide and nitride films the median was 0.8 too, but that range was 0.5 to 1.6, and it predicted the changes between one laboratory's films no better than assuming none. In–Zn and In–Ga–Zn oxides read 0.45 to 0.75, and no oxide of Hf or Zr could be checked. Other temperatures are nearly unchecked, and the cold values can be much lower still, as Si₃N₄'s was at 100 K.", "at_300_k_w_per_m_k": 0.628, "along_x_y_and_z_at_300_k_w_per_m_k": [0.638, 0.635, 0.609], "by_temperature_w_per_m_k": {"100 K": 0.307, "150 K": 0.424, "200 K": 0.511, "250 K": 0.577, "300 K": 0.628, "400 K": 0.7, "500 K": 0.746, "600 K": 0.776}}, "dielectric_response": {"method": "Perturbation theory in r²SCAN+rVV10 by our DFT code, on a shifted 2×2×2 mesh, with the ions' part from the harmonic modes at Γ. One soft mode can dominate that part in a cell.", "known_error": "These weren't themselves checked against measurements. In 356 oxide cells both constants were a median 2% above those of a method in VASP, whose static constant erred by about 25% against measured oxides. That one was 1.6 to 1.8 times too high for five of nine films with much La or Zr, and only 0.4 to 0.6 of the four highest measured constants, those of Nb₂O₅, SrTa₂O₆, LaLuO₃ and a bismuth borate.", "electronic_dielectric_constant": 2.81, "static_dielectric_constant": 8.22, "mean_born_charges_e": {"La": 3.9, "N": -2.21, "O": -1.86, "Si": 3.19}}, "run_times": ["r²SCAN+rVV10 relaxation, perturbation theory with a field and Allen–Feldman sums in our DFT code (99 atoms): 451 s on 16 vCPUs (AMD EPYC)."]}